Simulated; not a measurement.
{"formula": "SrNi2S4", "space_group": "P2_1/m", "property": "spin–orbit splittings at the band edges", "method": {"name": "r²SCAN with spin–orbit coupling", "program": "dft", "known_error": "In our tests on 11 semiconductors with no atom heavier than tellurium, r²SCAN's split-off energies were typically 5% under the measured ones (in Carrier and Wei, arXiv:cond-mat/0403409), while its gaps are usually too narrow, and its spin splittings have had only one test against measurement (Sakano et al., arXiv:1205.3005)."}, "notes": ["The bands, and so the gap, were made self-consistent with spin–orbit coupling, with no atom moved.", "The crystal has an inversion, which with time reversal keeps every level twofold, so no band's spins are split.", "Coordinates of k are in the reciprocal axes of the conventional cell."], "values": {"r²SCAN_gap_without_the_coupling_eV": 0.68, "r²SCAN_gap_with_the_coupling_eV": 0.68, "valence_top_at": "near k = (0.5, 0.04, 0)", "conduction_bottom_at": "zone-boundary point k = (0.5, 0, −0.5)", "valence_spin_splitting_meV": 0, "valence_spin_splitting_coefficient_α_eV_Å": 0, "conduction_spin_splitting_meV": 0, "conduction_spin_splitting_coefficient_α_eV_Å": 0}, "structure": {"cell": {"a": 6.291, "b": 6.437, "c": 6.968, "beta": 107.98}, "sites": [["Sr", "2e", 0.2984, 0.25, 0.5007], ["Ni", "2a", 0, 0, 0], ["Ni", "2e", 0.5159, 0.25, 0.0066], ["S", "2e", 0.0369, 0.25, 0.7966], ["S", "2e", 0.8018, 0.25, 0.5048], ["S", "4f", 0.3636, 0.0065, 0.1384]], "relaxed_in": "r²SCAN", "starting_structure": "a guess, made by putting other elements into a known structure and scaling its cell"}, "ground_state": {"method": "r²SCAN", "program": "dft", "energy_above_hull_meV_per_atom": 86, "magnetic_order": "none"}, "notes_on_the_results": {"notes": ["Without the coupling, neither edge is a threefold level that lies clear of the other bands, so no split-off energy is given.", "The remaining notes are on the crystal's structure and ground state.", "At its size, the gap in r²SCAN is typically 20 to 40% too narrow, by our tests, and can be under half the real one."]}, "run_times": {"this_property": ["r²SCAN+SOC single point with band energies (14 atoms, 60 k-points, with a search for the band edges over many further k-points): 24 s on 16 vCPUs (AMD EPYC)."]}}